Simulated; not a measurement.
{"formula": "Ba8Cu8O19", "space_group": "P1", "property": "band gap", "method": {"name": "HSE06, without phonons or spin–orbit coupling", "program": "dft", "known_error": "In our tests HSE06 and r²SCAN disagreed on which magnets are half-metals, as on Co₂MnSi and Co₂FeSi, and we have no test of one spin's gap against measurement."}, "notes": ["HSE06 exaggerates a metal's splitting of the spins, and can make a half-metal of one that really has no such gap, or no moments.", "The calculation keeps the crystal's symmetry, so it could miss a gap that needs orbitals or charges to order, or atoms to pair.", "The remaining notes are on the crystal's structure and ground state.", "Without a U, r²SCAN can turn an insulating oxide or halide with moments into a metal.", "r²SCAN can give a metal moments that are too large, or that the real one lacks, and can choose the wrong order."], "caution": "The crystal's structure or ground state is in some doubt; see the notes after the results.", "values": {"band_gap_eV": 0.0, "gap_of_one_spin_eV": 1.71, "sizes_of_the_largest_moments_within_atomic_spheres_μB": {"Cu": 0.61, "O": 0.16}}, "structure": {"cell": {"a": 5.677, "b": 9.278, "c": 9.787, "alpha": 91.56, "beta": 90.57, "gamma": 89.69}, "sites": [["Ba", "1a", 0, 0, 0], ["Ba", "1a", 0.0041, 0.7543, 0.6543], ["Ba", "1a", 0.0168, 0.2515, 0.3243], ["Ba", "1a", 0.5024, 0.5012, 0.4992], ["Ba", "1a", 0.5058, 0.7376, 0.1639], ["Ba", "1a", 0.5005, 0.0076, 0.4918], ["Ba", "1a", 0.518, 0.2732, 0.8169], ["Ba", "1a", 1.0043, 0.5013, 0.997], ["Cu", "1a", 0.0056, 0.8852, 0.314], ["Cu", "1a", 0.0203, 0.3952, 0.6521], ["Cu", "1a", 0.0195, 0.1229, 0.6593], ["Cu", "1a", 0.5045, 0.6278, 0.8188], ["Cu", "1a", 0.5234, 0.3821, 0.15], ["Cu", "1a", 0.5118, 0.9048, 0.7955], ["Cu", "1a", 0.5255, 0.1129, 0.1534], ["Cu", "1a", 1.0075, 0.6111, 0.3153], ["O", "1a", 0.2052, 0.753, 0.3941], ["O", "1a", 0.2516, 0.5087, 0.7465], ["O", "1a", 0.2473, 0.2521, 0.5838], ["O", "1a", 0.2488, 0.0206, 0.7641], ["O", "1a", 0.2886, 0.4785, 0.2384], ["O", "1a", 0.2926, 0.0097, 0.225], ["O", "1a", 0.3094, 0.2398, 0.0816], ["O", "1a", 0.4986, 0.5267, 0.9765], ["O", "1a", 0.4949, 0.7504, 0.66], ["O", "1a", 0.6863, 0.7828, 0.9046], ["O", "1a", 0.7539, 0.4949, 0.2463], ["O", "1a", 0.7491, 0.2403, 0.0793], ["O", "1a", 0.75, -0.0015, 0.2412], ["O", "1a", 0.7883, 0.4974, 0.7399], ["O", "1a", 0.7813, 0.0273, 0.7454], ["O", "1a", 0.8011, 0.2533, 0.5877], ["O", "1a", 0.9988, 0.5196, 0.4762], ["O", "1a", 0.9975, 0.7456, 0.1656], ["O", "1a", 0.997, 0.9868, 0.4741]], "relaxed_in": "r²SCAN", "starting_structure": "a calculated one from the Materials Project"}, "ground_state": {"method": "r²SCAN", "program": "dft", "energy_above_hull_meV_per_atom": 39, "band_gap_eV": 0.0, "magnetic_order": "ferromagnetic", "kind_of_order_is_decided_in_this_method": false}, "notes_on_the_results": {"notes": ["It is a half-metal in HSE06: the minority spin has a gap of 1.71 eV, with the Fermi level about 1.0 eV above the gap's lower edge.", "In r²SCAN it isn't a half-metal.", "The remaining notes are on the crystal's structure and ground state.", "The magnetic order is undecided, since the lowest states are too close to rank with confidence."]}, "run_times": {"this_property": ["HSE06 single point with band energies, 2 runs (35 atoms, 20 k-points, bands at 7 k-points, spin-polarised): 3.8 to 9.8 min each on 32 vCPUs.", "PBEsol+U single point, 2 runs (35 atoms, 6 k-points, spin-polarised): 21 to 40 s each on 4 vCPUs.", "PBEsol+U search for the lowest filling of the orbitals (35 atoms, 6 k-points, spin-polarised, light settings): 1.7 min on 4 vCPUs (Intel Xeon 6975P-C).", "Together these used 7.4 vCPU-hours."]}}